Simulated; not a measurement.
{"formula": "RuRhSn4", "space_group": "I4/mcm", "property": "optical response and colour of a metal", "method": {"name": "r²SCAN", "program": "dft", "known_error": "In our tests on 21 metals, its reflectance near 633 nm missed the measured one by 4 percentage points in the median, but by 19 to 28 in copper, TiN and AuAl₂, and in an earlier test by 38 in VN."}, "notes": ["The spectrum is that of independent particles, without local fields or spin–orbit coupling. The free electrons' damping isn't calculated, but taken as 0.1 eV. The transitions between bands are smeared by 0.1 eV, and their lifetimes, which would smooth peaks and dips, are left out.", "A reflectance is a flat surface's at normal incidence, and the colour is that of its mirror reflection in daylight. They and ε are means over polarisations. The film is free-standing and has that mean ε, and the sunlight is AM1.5G. The sphere is far smaller than the wavelength, and a value for a range is a mean over photon energy. The dip is the lowest clear local minimum from 390 to 750 nm, and its place is only rough.", "The lowest plasmon is taken as the first energy at which ε₁ rises through zero with an ε₂ under 2, or under 5 if that zero is sharp. The strongest peak of energy loss can lie far higher. Over 8 eV ε₁ often grazes zero, so the plasmon can be many eV wide, and another zero could have counted. Its energy hasn't been tested against measurement."], "values": {"unscreened_plasma_energy_of_free_electrons_eV": 4.34, "least_unscreened_plasma_energy_over_polarisations_eV": 3.51, "polarisation_of_plasmon_and_onset": "across c", "lowest_plasmon_eV": 15.61, "interband_onset_eV": null, "reflectance_percent": {"450 nm": 43, "550 nm": 43, "633 nm": 47, "650 nm": 48}, "permittivity_at_633_nm": {"ε1": 2.0, "ε2": 13}, "dip_in_reflectance": {"wavelength_nm": 520, "reflectance_percent": 42}, "interband_ε2": {"0.5 eV": 52, "0.75 eV": 35, "1 eV": 30, "1.25 eV": 22, "1.5 eV": 16, "2 eV": 13, "3 eV": 15, "5 eV": 15}, "colour_CIELAB": {"L*": 72, "a*": 3, "b*": 1, "C*": 4}, "sunlight_absorbed_by_an_opaque_piece_percent": 45, "daylight_through_a_10_nm_film_percent": 34, "width_of_hyperbolic_range_eV": 0.0, "absorption_of_a_small_sphere_in_water_um2_per_um3": {"400 to 700 nm": 14, "700 to 1350 nm": 6.2}, "mean_interband_ε2_from_800_to_2500_nm": 29}, "structure": {"cell": {"a": 6.396, "c": 11.631}, "sites": [["Ru", "4a", 0, 0, 0.25], ["Rh", "4c", 0, 0, 0], ["Sn", "16l", 0.1624, 0.6624, 0.1301]], "relaxed_in": "r²SCAN", "starting_structure": "a calculated one from the Open Quantum Materials Database"}, "ground_state": {"method": "r²SCAN", "program": "dft", "energy_above_hull_meV_per_atom": 80, "magnetic_order": "none"}, "notes_on_the_results": {"notes": ["The free electrons' plasma energy is 4.34 eV (4.7 across c and 3.5 along c). The plasmon is given for light polarised across c, where the crystal conducts best. That polarisation's ε₁ first rises through zero at 2.18 eV, but with an ε₂ of 13 that is too damped to count as a plasmon. The lowest zero that is sharp, or has little loss, is the plasmon at 15.61 eV.", "Up to 8 eV, the mean ε₂ of the transitions between bands has a local peak of 19 at 3.9 eV. For light polarised across c, the ε₂ of the transitions between bands is already over 1 at 0.3 eV, the lowest energy that is looked at, so no onset is given. A clear window, in which it stays under 1 just above the plasmon, is looked for only where the plasmon lies under 5 eV.", "At 633 nm, by axis, ε is −2.0 + 14i across c and 10 + 13i along c. Depending on the polarisation, it reflects 51% across c and 41% along c, a contrast of 10 points.", "The absorption of a small sphere of it in water has no strong, clear peak between 0.5 and 5 eV, but rises to 36 μm² per μm³ by 5 eV. The sphere's plasmon needs ε₁ near −3.5 and a small ε₂.", "From 1.01 eV to 2.18 eV, ε₁ is negative for one polarisation and positive for another, and that is the widest of several such stretches. But to count as hyperbolic it has to be larger in size than ε₂ in both, and no such range is 0.05 eV wide. Within that stretch it comes nearest at 1.57 eV, where ε is −10 + 17i across c and 7.2 + 12i along c."]}, "run_times": {"this_property": ["r²SCAN single point with independent-particle optics (12 atoms, 245 k-points, 179 bands, k·p interpolation between the k-points): 3.8 min on 4 vCPUs (Intel Xeon)."]}}